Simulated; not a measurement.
{"formula": "CaRh2Ge2", "space_group": "I4/mmm", "property": "band gap", "method": {"name": "HSE06, without phonons or spin–orbit coupling", "program": "dft", "known_error": "In our tests HSE06 closed several narrow gaps, of up to 0.3 eV, and an optical one of 0.75 eV. A zero can also be false where the real crystal has a lower symmetry."}, "values": {"band_gap_eV": 0.0}, "structure": {"cell": {"a": 4.141, "c": 10.425}, "sites": [["Ca", "2a", 0, 0, 0], ["Rh", "4d", 0, 0.5, 0.25], ["Ge", "4e", 0, 0, 0.3732]], "relaxed_in": "r²SCAN", "starting_structure": "a calculated one from the Materials Project"}, "ground_state": {"method": "r²SCAN", "program": "dft", "energy_above_hull_meV_per_atom": 0, "band_gap_eV": 0.0, "magnetic_order": "none"}, "run_times": {"this_property": ["HSE06 single point with band energies (5 atoms, 243 k-points, bands at 5 k-points): 58 s on 16 vCPUs (Intel Xeon)."]}}